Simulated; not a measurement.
{"formula": "Sr3LaBi4Cu2O12", "space_group": "P1", "property": "relaxed structure and formation energy", "method": {"name": "r²SCAN+rVV10", "program": "dft", "known_error": "On layered crystals in our tests, it missed measured formation enthalpies by 0.08 eV per atom and volumes by 1.9% on average. Its competing phases and elements may have used any of our builds. Put on one zero, their energies agreed within 0.13 meV per atom in nine of ten, but about one magnetic run in fifty ended in another state."}, "notes": ["A learned potential took the relaxation's first steps, and DFT finished it. No distortion of lower symmetry was looked for, except any that an order of spins or orbitals brings, so the crystal may be unstable against one.", "The values with spin–orbit coupling rest on a further run, with no atom moved and the spins started along c. All the others leave it out. In our tests on four compounds of Pb, formation energies lay 0.12 eV per atom below measured enthalpies on average without the coupling, and 0.03 below with it.", "The hull is built from a list of measured and predicted phases of these elements, in the same method. Most of those were relaxed by a learned potential and then loosely by DFT, which in a few left the potential's cell as it was.", "In our tests the cohesive energies of 22 transition metals missed by 0.4 eV per atom on average, and a compound carries its elements' errors in proportion.", "Without spin–orbit coupling, which lowers free atoms of Tl, Pb, Bi and Po, the cohesive energy is too high.", "The states at the Fermi level are averaged over about 0.1 eV.", "A label such as Sr1 counts that element's sites, in the structure's order.", "Our list of phases has no other structure of this formula, so none was compared.", "r²SCAN binds monovalent Cu in oxides too weakly against divalent Cu and the metal, by about 0.1 eV for each Cu atom in our test against measurement. So it makes Cu₂O unstable against CuO and Cu, though the real one is stable.", "Without a U, r²SCAN+rVV10 can turn an insulating oxide or halide with moments into a metal.", "r²SCAN+rVV10 can give a metal moments that are too large, or that the real one lacks, and can choose the wrong order."], "caution": "Some of these results are doubtful; see the notes after them.", "values": {"formation_energy_eV_per_atom": -1.979, "energy_above_hull_meV_per_atom": 61, "cohesive_energy_eV_per_atom": 4.83, "band_gap_eV": 0.0, "states_at_fermi_level_per_eV_per_atom": 0.1, "unenhanced_sommerfeld_coefficient_mJ_per_K2_per_mol_of_atoms": 0.24, "density_g_per_cm3": 7.51, "volume_Å3_per_atom": 15.64, "magnetic_order": "ferrimagnetic", "kind_of_order_is_decided_in_this_method": false, "net_moment_μB_per_formula_unit": 0.0, "formation_energy_with_spin_orbit_eV_per_atom": -1.925, "band_gap_with_spin_orbit_eV": 0.0, "states_at_fermi_level_with_spin_orbit_per_eV_per_atom": 0.11, "dimensions_of_bonding": 2, "is_polar": true, "nearest_neighbours_Å": {"Cu–O": 1.88, "Bi–O": 2.06, "La–O": 2.44, "Sr–O": 2.55}, "neighbours": {"Sr1, Sr2 and Sr3": "9 O at 2.55 to 2.91 Å", "La": "9 O at 2.44 to 3.04 Å", "Bi1 and Bi3": "3 O at 2.06 to 2.21 Å [BiO₃ trigonal pyramid]", "Bi2 and Bi4": "3 O at 2.06 to 2.24 Å [distorted BiO₃ trigonal pyramid]", "Cu1 and Cu2": "6 O (4 at 1.88 to 1.89 and 2 at 2.47 to 2.62 Å)", "O1": "1 Bi at 2.06 Å, 1 Cu at 2.58 Å, 2 Sr at 2.66 and 2.91 Å and 2 La at 2.78 and 2.81 Å", "O2, O5 and O11": "2 Bi at 2.16 to 2.24 Å (114 to 115° apart) and 1 Sr at 2.62 to 2.72 Å", "O3, O4, O9 and O10": "2 Cu at 1.88 to 1.89 Å (173 to 176° apart), 1 La at 2.44 to 2.46 Å and 3 Sr at 2.55 to 2.67 Å", "O6 and O12": "1 Bi at 2.06 to 2.07 Å, 1 Cu at 2.47 to 2.48 Å and 4 Sr at 2.71 to 2.79 Å", "O7": "1 Bi at 2.07 Å, 2 La at 2.61 and 3.04 Å, 1 Cu at 2.62 Å and 2 Sr at 2.75 and 2.80 Å", "O8": "2 Bi at 2.17 and 2.21 Å (112° apart) and 1 La at 2.75 Å"}, "shortest_distances_of_other_pairs_Å": {"La–Cu": 3.14, "Sr–Cu": 3.16, "Sr–La": 3.49, "Sr–Sr": 3.54, "Bi–Bi": 3.64, "Sr–Bi": 3.69, "Cu–Cu": 3.76, "La–Bi": 3.83}, "lowest_mixture_of_other_formulas": [{"formula": "SrBi2O4", "space_group": "C2/m", "share_of_atoms": 0.371, "formation_energy_eV_per_atom": -1.904, "structure_is_from": "the Materials Project"}, {"formula": "La3Bi5O12", "space_group": "I-43m", "share_of_atoms": 0.303, "formation_energy_eV_per_atom": -2.297, "structure_is_by_analogy": true}, {"formula": "SrCuO2", "space_group": "Cmcm", "share_of_atoms": 0.212, "formation_energy_eV_per_atom": -1.986, "structure_is_from": "the Materials Project"}, {"formula": "Sr2CuO3", "space_group": "Immm", "share_of_atoms": 0.091, "formation_energy_eV_per_atom": -2.376, "structure_is_from": "the Materials Project"}, {"formula": "Cu", "share_of_atoms": 0.023}], "energy_above_that_mixture_meV_per_atom": 61}, "structure": {"cell": {"a": 5.297, "b": 5.348, "c": 12.328, "alpha": 91.56, "beta": 99.85, "gamma": 89.87}, "sites": [["Sr", "1a", 0, 0, 0], ["Sr", "1a", 0.1143, 0.0216, 0.2916], ["Sr", "1a", 0.4977, 0.4998, 0.9945], ["La", "1a", 0.6107, 0.5144, 0.2822], ["Bi", "1a", 0.2393, 0.5515, 0.523], ["Bi", "1a", 0.3751, 0.0185, 0.7705], ["Bi", "1a", 0.7379, 0.0191, 0.5254], ["Bi", "1a", 0.8766, 0.5184, 0.7702], ["Cu", "1a", 0.0559, 0.5096, 0.1425], ["Cu", "1a", 0.5559, 0.0089, 0.1425], ["O", "1a", 0.1365, 0.5013, 0.355], ["O", "1a", 0.1319, 0.9401, 0.5093], ["O", "1a", 0.3132, 0.2645, 0.1486], ["O", "1a", 0.3127, 0.7572, 0.1525], ["O", "1a", 0.4724, 0.4276, 0.7815], ["O", "1a", 0.4781, 0.9913, 0.9391], ["O", "1a", 0.6359, 0.0615, 0.3576], ["O", "1a", 0.638, 0.6263, 0.5026], ["O", "1a", 0.8053, 0.2626, 0.1481], ["O", "1a", 0.8055, 0.7557, 0.1521], ["O", "1a", 0.9674, 0.9274, 0.7808], ["O", "1a", 0.9811, 0.4927, 0.9385]], "relaxed_in": "r²SCAN+rVV10", "before_relaxation": {"source": "a calculated one from the Alexandria database", "space_group": "P1", "cell": {"a": 5.377, "b": 5.445, "c": 12.639, "alpha": 91.12, "beta": 100.03, "gamma": 90.12}, "sites": [["Sr", "1a", 0, 0, 0], ["Sr", "1a", 0.116, 0.0193, 0.2872], ["Sr", "1a", 0.4968, 0.4992, 0.9929], ["La", "1a", 0.6128, 0.5053, 0.2747], ["Bi", "1a", 0.2405, 0.5503, 0.5171], ["Bi", "1a", 0.3717, 0.0211, 0.7701], ["Bi", "1a", 0.7411, 0.0109, 0.5202], ["Bi", "1a", 0.8727, 0.5214, 0.7699], ["Cu", "1a", 0.0577, 0.5077, 0.1407], ["Cu", "1a", 0.5574, 0.0057, 0.1408], ["O", "1a", 0.1293, 0.4955, 0.3521], ["O", "1a", 0.1372, 0.9389, 0.5062], ["O", "1a", 0.3151, 0.2625, 0.146], ["O", "1a", 0.316, 0.7534, 0.152], ["O", "1a", 0.4662, 0.4299, 0.7794], ["O", "1a", 0.477, 0.9898, 0.9367], ["O", "1a", 0.6367, 0.0692, 0.3557], ["O", "1a", 0.6368, 0.6217, 0.4977], ["O", "1a", 0.8053, 0.2611, 0.1455], ["O", "1a", 0.8061, 0.7521, 0.1501], ["O", "1a", 0.9637, 0.929, 0.7787], ["O", "1a", 0.9801, 0.4909, 0.9363]]}}, "notes_on_the_results": {"notes": ["Another order lies about as low in the rougher runs, and the net moment is small, so the kind of order isn't decided.", "Through its 9 O, Sr1 shares faces with 5 Sr and 4 Cu, edges with 2 Bi, and corners with 4 Sr, 4 La and 2 Bi. Through its 9 O, Sr2 shares faces with 1 Sr, 4 La and 4 Cu, edges with 2 Bi, and corners with 8 Sr and 2 Bi. Through its 9 O, Sr3 shares faces with 4 Sr, 1 La and 4 Cu, edges with 2 Bi, and corners with 8 Sr and 2 Bi. Through its 9 O, La shares faces with 5 Sr and 4 Cu, edges with 2 Bi, and corners with 4 Sr, 4 La and 2 Bi. Through their 3 O, Bi1 and Bi3 each share edges with 1 Sr and 1 La, and corners with 1 Sr, 1 La, 2 Bi (Bi–O–Bi 112 to 115°) and 1 Cu. Through their 3 O, Bi2 and Bi4 each share edges with 2 Sr, and corners with 2 Sr, 2 Bi (Bi–O–Bi 114 to 115°) and 1 Cu. Through its 6 O, each Cu shares faces with 6 Sr and 2 La, and corners with 2 Bi and 4 Cu (Cu–O–Cu 173 to 176°).", "The strongest bonds, judged by their lengths, form layers, and the shortest contact between those is Bi–O at 3.23 Å.", "The formation energy is relative to fcc Sr (ferromagnetic in r²SCAN+rVV10, unlike the real metal; the moments lower that metal by about 8 meV per Sr atom), double hcp La, rhombohedral Bi, fcc Cu and O₂ molecules.", "Its opposed Cu moments are equal, as in an antiferromagnet, and it counts as ferrimagnetic only because no symmetry relates their sites."]}, "run_times": {"relaxation_and_ground_state": ["The learned potential PET-MAD, first guess at the structure, which DFT may not use (22 atoms): 21 s on 4 vCPUs (AMD EPYC).", "r²SCAN+rVV10 single point, 21 runs: from 9 s (22 atoms, 60 k-points, light settings) to 70 s (44 atoms, 30 k-points, spin-polarised, light settings) on 16 vCPUs, summing to 12 min.", "r²SCAN+rVV10 relaxation, 2 runs (22 atoms, 120 k-points, spin-polarised): 17 min (12 steps) and 31 min (15 steps) on 16 vCPUs (AMD EPYC).", "r²SCAN+rVV10 relaxation, 7 runs: from 1.7 min (22 atoms, 280 k-points, 5 steps) to 5.7 min (44 atoms, 140 k-points, spin-polarised, 5 steps) on 16 vCPUs, summing to 20 min.", "r²SCAN+rVV10 single point with band energies (22 atoms, 280 k-points, bands at 344 k-points, spin-polarised): 2.5 min on 16 vCPUs (AMD EPYC).", "r²SCAN+rVV10 single point with density of states (22 atoms, 60 k-points, 480-point k-mesh for the density of states, spin-polarised): 85 s on 16 vCPUs (AMD EPYC).", "r²SCAN+rVV10+SOC single point with density of states (22 atoms, 60 k-points, 480-point k-mesh for the density of states): 4.3 min on 16 vCPUs (AMD EPYC).", "Together these used 24 vCPU-hours."]}}